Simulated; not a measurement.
{"property": "adsorption energy", "adsorbate": "thiophene", "adsorbate_name": "thiophene", "adsorbate_formula": "C4H4S", "surface": "bare RuAl(110)", "series": ["Adsorption of aromatic rings on bare RuAl(110), changing the ring", "Adsorption of thiophene on bare silicides and aluminides, changing the compound"], "definition": "The energy of the slab with one adsorbate, less those of the relaxed clean slab and the free adsorbate, so that a negative one means binding. It has no zero-point, thermal or spin–orbit term.", "method": "Plane-wave PAW DFT, with a dipole correction and Gaussian smearing of 0.2 eV, extrapolated to none. r²SCAN+rVV10 relaxed the slabs at a cutoff of 570 eV with a shifted 2×2 mesh, and their energies are single points with a Γ-centred 3×3 mesh. rev-vdW-DF2 and vdW-DF2 each relaxed the lowest structure and its references again, with no search of its own (so a looser form may be lower in it) and with the slab scaled to its own lattice, at 510 eV (570 for vdW-DF2). The free adsorbate is in a box, at Γ with 0.01 eV of smearing, relaxed from a conformer that the learned potential OrbMol chose. The DFT code's cutoffs are the middle of a smooth edge, and its single points have its search for lower electronic states. The slab's runs have no spin, though r²SCAN+rVV10 would lower the clean one's free energy at this smearing by 0.04 eV by making it magnetic, which is probably an artefact.", "slab": "The slab was cut from the bulk crystal, with 4 atomic layers. The lowest 2 are held at the bulk's places. Its cell has 32 Ru and 32 Al, and one adsorbate on one side, which is 1.00 per nm².", "search": "The learned potential PET-MAD with D3 and another learned potential proposed poses from 240 starts and 64 further moves. DFT took a few steps in 11 trials, and went on to relax 6. The search was for the whole molecule, and didn't look for its reactions, whose products may lie much lower. Starts were put in contact, so a barrier may lie between the gas and a structure here.", "known_errors": "Against 16 measured energies of NH₃ and small organic molecules on Cu, Ag, Au and Pt, r²SCAN+rVV10 failed our check. It missed them by 0.22 eV on average (31% of their mean), always binding too strongly, and changes between like cases by 0.22 eV (42%). The other methods' errors in the energies were 11% in rev-vdW-DF2, 34% in vdW-DF2 and 55% in RPBE (4 cases). Against the RPA on its own structures, on Cu, Ru, Mo and TiN, r²SCAN+rVV10 bound molecules more strongly by 0.42 eV on average (44%, in 38 cases), and atoms and radicals by 0.45 eV (12%, in 17). rev-vdW-DF2 did so by 21% and 13%. In 70 random cases, two searches that were at least as thorough as this one differed by over 0.05 eV in five (by up to 1.2 eV, or about 50%), and in a sixth only one of them found a minimum with the molecule whole. So a lower structure is missed in a few per cent or more. In 25 cases, 1.3 to 2 times the area moved the energy by 0.02 eV on average (1%), and 0.19 at most. On ten metallic faces two more held layers moved CO's and O's energies by 0.06 eV on average (2%), and by 0.13 at most.", "adsorption_energy_eV": {"r²SCAN+rVV10": -2.21, "rev-vdW-DF2": -1.94, "vdW-DF2": -0.76}, "agreement": "The 3 functionals agree on the sign. They span 1.45 eV, or 66% of r²SCAN+rVV10's value.", "lower_product_from_another_start": {"about": "So in r²SCAN+rVV10 the whole adsorbate is at best metastable. The barrier to this wasn't calculated and may be high, and other products may lie lower.", "binding": "Its S is bonded to 1 Al and 2 Ru of the surface; 1 of its C is bonded to 1 Al and 2 Ru of the surface; 1 of its C is bonded to 1 Ru of the surface; 2 of its C are each bonded to 1 Al and 1 Ru of the surface. It has rearranged. Within the adsorbate 1 S–C bond opened.", "energy_from_the_same_zero_eV": {"r²SCAN+rVV10": -3.01, "rev-vdW-DF2": null, "vdW-DF2": null}, "why_null": {"rev-vdW-DF2": "It didn't keep this form in that functional. It is split into C4H4 (bonded to the surface's Al and Ru) and S (bonded to the surface's Al and Ru). Within the adsorbate 2 S–C bonds opened.", "vdW-DF2": "It didn't keep this form in that functional. It is split into C4H4 (bonded to the surface's Al and Ru) and S (bonded to the surface's Al and Ru). Within the adsorbate 2 S–C bonds opened."}}, "log10_of_the_desorption_rate_per_s": {"about": "Only an estimate, which takes the binding energy for the barrier. Its prefactor of 1e16 per second is assumed, and could be off by two or three powers of ten. Each 0.1 eV of error in the energy is about another, and r²SCAN+rVV10 mostly binds too strongly, so the true rate is probably higher, and may lie outside the range. A reaction may come first.", "150 °C": {"r²SCAN+rVV10": -10, "range_over_the_functionals": [-10, 7]}, "300 °C": {"r²SCAN+rVV10": -3, "range_over_the_functionals": [-3, 9]}}, "in_r²SCAN+rVV10": {"geometry": {"about": "A bond here is a distance within 0.4 Å of the sum of two covalent radii, or 0.3 Å with H.", "binding": "Its S is bonded to 1 Al and 1 Ru of the surface; 4 of its C are each bonded to 1 Ru of the surface.", "bonds_to_the_surface": {"adsorbate S (which had bonds to 2 C) to surface Ru": {"ang": [2.34], "bond_index_ICOBI": [0.47]}, "adsorbate C (which had bonds to 1 C, 1 H and 1 S) to surface Ru": {"ang": [2.14, 2.15], "bond_index_ICOBI": [0.53, 0.54]}, "adsorbate C (which had bonds to 2 C and 1 H) to surface Ru": {"ang": [2.17, 2.31], "bond_index_ICOBI": [0.47, 0.34]}, "adsorbate S (which had bonds to 2 C) to surface Al": {"ang": [2.45], "bond_index_ICOBI": [0.26]}}, "height_of_its_lowest_C_over_the_outermost_Al_and_Ru_ang": 1.81, "its_most_changed_bonds_free_and_adsorbed_ang": {"S–C": [[1.709, 1.927], [1.709, 1.866]], "C–C": [[1.368, 1.521], [1.368, 1.472], [1.417, 1.432]], "C–H": [[1.078, 1.099], [1.078, 1.095], [1.081, 1.087], [1.081, 1.086]]}, "largest_move_in_the_slab_but_for_H_ang": {"Al": 0.25}, "shortest_distance_to_its_periodic_images_ang": 6.23}, "parts_of_the_energy_eV": {"straining_the_slab": 0.56, "straining_the_adsorbate": 3.16, "between_its_periodic_images_without_the_slab": 0.01, "joining_the_two_in_those_shapes": -5.94}, "rVV10's_term_within_the_whole_eV": -0.58, "bader_charges_e": {"net_on_the_adsorbate's_atoms": -1.07, "at_its_closest_bonds_before_and_after": {"adsorbate C (which had bonds to 1 C, 1 H and 1 S)": [-0.24, -0.37], "adsorbate C (which had bonds to 2 C and 1 H)": [0.01, -0.11], "surface Ru": [-1.84, -1.5], "adsorbate S (which had bonds to 2 C)": [0.26, -0.2]}}, "dipole_of_the_free_adsorbate_debye": 0.51, "work_function_clean_and_covered_eV": [4.82, 4.13], "d_band_centre_of_the_clean_site_from_the_fermi_level_eV": {"Ru": -0.92}, "other_relaxed_structures": [{"binding": "Its S is bonded to 1 Al and 1 Ru of the surface; 3 of its C are each bonded to 1 Ru of the surface; 1 of its C is bonded to 1 Al and 1 Ru of the surface.", "closest_bonds": ["adsorbate S (which had bonds to 2 C) to surface Ru, 2.40 Å", "adsorbate C (which had bonds to 2 C and 1 H) to surface Ru, 2.15 Å"], "energy_from_the_same_zero_eV": -2.17}, {"binding": "Its S is bonded to 1 Ru of the surface; 2 of its C are each bonded to 1 Ru of the surface; 2 of its C are each bonded to 1 Al and 1 Ru of the surface.", "closest_bonds": ["adsorbate S (which had bonds to 2 C) to surface Ru, 2.31 Å", "adsorbate C (which had bonds to 2 C and 1 H) to surface Ru, 2.16 Å"], "energy_from_the_same_zero_eV": -2.13}, {"binding": "Its S is bonded to 1 Ru of the surface; 4 of its C are each bonded to 1 Ru of the surface.", "closest_bonds": ["adsorbate S (which had bonds to 2 C) to surface Ru, 2.34 Å", "adsorbate C (which had bonds to 2 C and 1 H) to surface Ru, 2.10 Å"], "energy_from_the_same_zero_eV": -2.06}], "structure": {"about": "In Å, from the slab's nearest atom, with z along the outward normal.", "cell_ang": [[11.907, 0.0, 0.0], [-5.954, 8.42, 0.0], [0.0, 0.0, 27.0]], "adsorbate": ["C -3.24 1.42 1.87", "C -2.17 0.48 2.01", "C -0.82 1.00 1.70", "S -0.95 2.92 1.86", "C -2.81 2.87 1.70", "H -4.12 1.27 2.48", "H -2.26 -0.37 2.68", "H 0.00 0.69 2.37", "H -3.22 3.52 2.49"], "nearest_atoms_of_the_slab": ["Ru 0.00 0.00 0.00", "Ru -3.05 4.13 -0.03", "Ru -3.03 -0.02 0.09", "Ru -0.13 4.13 0.04", "Al -1.49 2.03 -0.36", "Al -4.51 2.04 -0.12", "Al 1.47 2.11 -0.17", "Al -1.51 -2.14 -0.13", "Ru -6.02 -0.04 -0.12", "Ru -6.02 4.14 -0.14", "Ru 2.88 -0.04 -0.14"]}}, "as_the_other_functionals_relaxed_it": {"rev-vdW-DF2": {"lattice_longer_by_percent": 0.5, "bond_from_its_S_to_Ru_ang": 2.36}, "vdW-DF2": {"lattice_longer_by_percent": 2.7, "binding": "Its S is bonded to 1 Ru of the surface.", "bond_from_its_S_to_Ru_ang": 2.52}}, "orbital_levels_from_the_vacuum_eV": {"about": "An empty level within 1.2 eV of the vacuum is left out.", "r²SCAN+rVV10": {"free_adsorbate": {"highest_filled": -6.04}}}, "runs_below": "They are those on the slab with its adsorbate, and any that ran out of memory. The references' had like inputs, and are left out with their warnings. The first steps were stopped after six on purpose, which the DFT code can call a failure.", "run_times": ["relaxations with a learned potential, and not DFT (73 atoms): 19 s on one shared H100.", "search for poses with the learned potential PET-MAD-S 1.6.0 and D3 (73 atoms): 635 s on 16 vCPUs (AMD EPYC).", "r²SCAN+rVV10 first steps from several poses in the DFT code, 4 runs (73 atoms): 156 to 759 s each on 8 vCPUs (Intel Xeon).", "r²SCAN+rVV10 relaxation, 4 runs (73 atoms): 109 to 384 s each on 8 vCPUs (AMD EPYC, Intel Xeon).", "r²SCAN+rVV10 single point, 5 runs (73 atoms): 282 to 1,304 s each on 8 vCPUs (AMD EPYC, Intel Xeon).", "rev-vdW-DF2 relaxation, 2 runs (73 atoms): 114 to 279 s each on 8 vCPUs (AMD EPYC).", "rev-vdW-DF2 single point, 2 runs (73 atoms): 59 to 161 s each on 8 vCPUs (AMD EPYC, Intel Xeon).", "vdW-DF2 relaxation, 2 runs (73 atoms): 503 to 1,227 s each on 8 vCPUs (AMD EPYC, Intel Xeon).", "vdW-DF2 single point, 2 runs (73 atoms): 64 to 168 s each on 8 vCPUs (AMD EPYC, Intel Xeon)."]}